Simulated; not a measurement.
{"formula": "MgHf2C", "space_group": "R-3m", "property": "optical response and colour of a metal", "method": {"name": "r²SCAN", "program": "dft", "known_error": "In our tests on 21 metals, its reflectance near 633 nm missed the measured one by 4 percentage points in the median, but by 19 to 28 in copper, TiN and AuAl₂, and in an earlier test by 38 in VN."}, "notes": ["The spectrum is that of independent particles, without local fields or spin–orbit coupling. The free electrons' damping isn't calculated, but taken as 0.1 eV. The transitions between bands are smeared by 0.1 eV, and their lifetimes, which would smooth peaks and dips, are left out.", "A reflectance is a flat surface's at normal incidence, and the colour is that of its mirror reflection in daylight. They and ε are means over polarisations. The film is free-standing and has that mean ε, and the sunlight is AM1.5G. The sphere is far smaller than the wavelength, and a value for a range is a mean over photon energy. The dip is the lowest clear local minimum from 390 to 750 nm, and its place is only rough.", "The lowest plasmon is taken as the first energy at which ε₁ rises through zero with an ε₂ under 2, or under 5 if that zero is sharp. The strongest peak of energy loss can lie far higher. Over 8 eV ε₁ often grazes zero, so the plasmon can be many eV wide, and another zero could have counted. Its energy hasn't been tested against measurement."], "values": {"unscreened_plasma_energy_of_free_electrons_eV": 3.59, "least_unscreened_plasma_energy_over_polarisations_eV": 2.61, "polarisation_of_plasmon_and_onset": "across c", "lowest_plasmon_eV": 14.92, "interband_onset_eV": null, "reflectance_percent": {"450 nm": 52, "550 nm": 51, "633 nm": 55, "650 nm": 55}, "permittivity_at_633_nm": {"ε1": -0.64, "ε2": 22}, "dip_in_reflectance": {"wavelength_nm": 560, "reflectance_percent": 51}, "interband_ε2": {"0.5 eV": 19, "0.75 eV": 24, "1 eV": 47, "1.25 eV": 24, "1.5 eV": 19, "2 eV": 20, "3 eV": 9.3, "5 eV": 5.5}, "plasmonic_quality_−ε1/ε2_at_633_nm": 0.03, "colour_CIELAB": {"L*": 78, "a*": 0, "b*": 1, "C*": 1}, "sunlight_absorbed_by_an_opaque_piece_percent": 45, "daylight_through_a_10_nm_film_percent": 25, "width_of_hyperbolic_range_eV": 0.0, "absorption_of_a_small_sphere_in_water_um2_per_um3": {"400 to 700 nm": 20, "700 to 1350 nm": 5.2}, "mean_interband_ε2_from_800_to_2500_nm": 28}, "structure": {"cell": {"a": 3.275, "c": 23.297}, "sites": [["Mg", "3a", 0, 0, 0], ["Hf", "6c", 0, 0, 0.2197], ["C", "3b", 0, 0, 0.5]], "relaxed_in": "r²SCAN", "starting_structure": "a calculated one from the Alexandria database"}, "ground_state": {"method": "r²SCAN", "program": "dft", "energy_above_hull_meV_per_atom": 29, "magnetic_order": "none"}, "notes_on_the_results": {"notes": ["The free electrons' plasma energy is 3.59 eV (4.0 across c and 2.6 along c). The plasmon is given for light polarised across c, where the crystal conducts best. That polarisation's ε₁ first rises through zero at 0.63 eV, but with an ε₂ of 31 that is too damped to count as a plasmon. The lowest zero that is sharp, or has little loss, is the plasmon at 14.92 eV. By axis, the lowest plasmons are: none under 8 eV (a zero at 0.63 eV is too damped) across c and 7.54 eV (a zero at 0.46 eV is too damped) along c.", "Up to 8 eV, the mean ε₂ of the transitions between bands has local peaks of 47 at 1.0 eV and 7.3 at 6.1 eV. For light polarised across c, the ε₂ of the transitions between bands is already over 1 at 0.3 eV, the lowest energy that is looked at, so no onset is given. A clear window, in which it stays under 1 just above the plasmon, is looked for only where the plasmon lies under 5 eV.", "At 633 nm, by axis, ε is −2.3 + 15i across c and 2.7 + 35i along c. Depending on the polarisation, it reflects 52% across c and 61% along c, a contrast of 9 points.", "Between 0.5 and 5 eV, a small sphere of it in water absorbs with its most prominent peak at 4.88 eV, where its cross-section for each volume is 70 μm² per μm³ and ε is 0.04 + 4.3i for the polarisation that absorbs most. The sphere's plasmon needs ε₁ near −3.5 and a small ε₂.", "From 1.00 eV to 1.99 eV, ε₁ is negative for one polarisation and positive for another, and that is the widest of several such stretches. But to count as hyperbolic it has to be larger in size than ε₂ in both, and no such range is 0.05 eV wide. Within that stretch it comes nearest at 1.20 eV, where ε is −16 + 31i across c and 14 + 21i along c."]}, "run_times": {"this_property": ["r²SCAN single point with independent-particle optics (4 atoms, 1,024 k-points, 66 bands, k·p interpolation between the k-points): 55 s on 4 vCPUs (Intel Xeon)."]}}